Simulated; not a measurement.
{"formula": "BiCu3S3", "space_group": "P2_12_12_1", "property": "point defect", "of": {"defect": "S vacancy", "site": ["S", "4a", 0.0932, 0.8088, 0.4271]}, "method": {"name": "r²SCAN supercell at one k-point, searched from several starting structures in PBEsol, corrected for its size, and set against HSE06's band edges", "program": "VASP 6.6.1, with our DFT code for the band edges and the permittivity, and pydefect 0.10.1 for the correction", "known_error": "Seven anion vacancies' levels were 0.6 eV from measured ones on average; formation energies were 0.5 eV off for Schottky and Frenkel pairs, nearly all in halides, and a like calculation of neutral oxygen vacancies was 0.8 eV off."}, "notes": ["The remaining notes are on the crystal's structure and ground state.", "r²SCAN puts Cu's and Ag's filled d levels too high, so such a compound's gap is typically 0.6 to 1.1 eV too narrow, and can close.", "With spin–orbit coupling a gap in r²SCAN is usually too narrow, so it needn't be nearer the real one than the gap without."], "caution": "Some of these results are doubtful; see the notes after them.", "values": {"stable_charges": null, "transition_levels": null, "formation_energy_with_fermi_level_at_valence_band_top_eV": null, "formation_energy_with_fermi_level_in_mid_gap_eV": null}, "structure": {"cell": {"a": 6.659, "b": 7.73, "c": 10.46}, "sites": [["Bi", "4a", 0.1232, 0.1961, 0.263], ["Cu", "4a", 0.0256, 0.5599, 0.5417], ["Cu", "4a", 0.0645, 0.1734, 0.5962], ["Cu", "4a", 0.1282, 0.3637, 0.9145], ["S", "4a", 0.0932, 0.8088, 0.4271], ["S", "4a", 0.1019, 0.8271, 0.0585], ["S", "4a", 0.118, 0.5514, 0.7491]], "relaxed_in": "r²SCAN", "starting_structure": "a measured one from the Crystallography Open Database"}, "ground_state": {"method": "r²SCAN", "program": "our DFT code", "energy_above_hull_meV_per_atom": 12, "magnetic_order": "none"}, "notes_on_the_results": {"notes": ["Charges from +2 to −4 were calculated, in a supercell of 56 atoms whose images lie 10.2 Å apart. There, at one mean-value k-point, away from Γ, VASP relaxed 23 defect structures with PBEsol, and then, with r²SCAN, the best at each charge that the defect held. A relaxation stops, often at its first step in the second functional, once it is predicted to gain under 4 meV more in the first or 8 meV in the second, and that gain is counted. One that runs out of steps may have up to 50 meV left. The size correction (after Kumagai and Oba) uses a static permittivity of 12.9 to 15.9 by axis. Of three sites it is on the one that is lowest at a charge of +2, by 0.32 and 0.54 eV in PBEsol. Its other charges were started only there, and on another site its levels may differ.", "The band edges are HSE06's, by our DFT code, 1.7 eV apart. Aligned by the mean electrostatic potential, HSE06's valence-band top lies 0.70 eV below r²SCAN's, and its conduction-band bottom level with r²SCAN's, whose gap is 1.00 eV with the supercell's settings. These values leave out spin–orbit coupling, which narrows the ground state's gap by 0.38 eV. Unless it is said below, a deep level stays put while those edges move, so its depth changes by that edge's shift.", "The defect's levels aren't settled, since at a charge of −3 and −4 the whole cell rearranged. Started from the same rearrangement, the perfect supercell gains nothing that matters in PBEsol, so the rearrangement is the defect's own, and reaches too far for this cell.", "The study goes on without counting those runs of the defect, so none of the numbers below is settled. That leaves no calculated state at a charge of −3 and −4, though one there may be stable. It may lie far lower, so any formation energy below may be far too high, and any charge beyond those that were calculated is a guess. As the Fermi level rises through the gap, the defect's charge goes from +2 to 0, then −2. (+2/0) lies 0.50 eV above the valence-band top and 1.21 eV below the conduction-band bottom. It takes more than one electron at once (negative U), and there the charge +1 lies 0.10 eV higher. (0/−2) lies 1.28 eV above the valence-band top and 0.42 eV below the conduction-band bottom. It takes more than one electron at once (negative U), and there the charge −1 lies 0.15 eV higher.", "At a charge of +2, its 3 nearest Cu (at first 2.26 to 2.31 Å away) move by 0.6 to 0.8 Å outwards, and its nearest Bi (at first 2.61 Å away) moves about 0.45 Å outwards. At a charge of 0, one Cu atom nearby moves 1.7 Å towards the site, and then has 1 S at 2.35 Å, 3 Cu at 2.40 to 2.63 Å and 1 Bi at 2.78 Å. At a charge of −2, one Cu atom nearby moves 2.1 Å, into the empty site, and then has 3 Cu at 2.40 to 2.59 Å, 2 Bi at 2.62 to 2.73 Å and 1 S at 2.72 Å.", "Formation energy, not settled: 1.47 eV with the Fermi level in mid-gap (0.48 eV at the valence-band top and 0.62 eV at the conduction-band bottom), under the conditions of growth that favour the defect most, with a chemical potential, counted from the element at 0 K, of −0.67 eV for S, in equilibrium with elemental Cu and solid Cu₃S₂ (structure by analogy). These energies put the crystal 12 meV per atom above its competing phases of other formulas, which is within the functional's error, so it is taken as level with them, which narrows the chemical potentials' range or fixes them.", "At a charge of +2 the defect can capture an electron from the conduction-band bottom, which frees 1.11 eV. Its luminescence isn't settled, since its levels aren't, so these numbers are only for information. The atoms then move, by 15.9 amu^½ Å in mass-weighted distance, and give 0.36 eV to phonons, so the emission peaks at 0.75 eV. By the forces that set off that motion, the phonons' mean energy is 9 meV, and so the Huang–Rhys factor is 40. That makes the band 0.14 eV wide at half its height in the cold, and 0.32 eV at 300 K. The two states' parabolas cross 0.39 eV up, which is the classical barrier to capture without light. Any error in HSE06's gap passes into these energies. This capture is at the level (+2/+1), 0.60 eV above the valence-band top and 1.11 eV below the conduction-band bottom. That isn't among the levels above, since the state at a charge of +1 misses being stable by 0.10 eV where it comes nearest. In that state, with one unpaired electron and 61% of the atoms' spin on one Bi, its 3 nearest Cu (at first 2.26 to 2.31 Å away) move by 0.5 to 0.8 Å outwards, and its nearest Bi (at first 2.61 Å away) moves about 0.55 Å inwards.", "At a charge of −3 and −4 at least one starting structure didn't settle, or rearranged the whole cell, and is left out. (+2/0) lies inside r²SCAN's own valence band, and is in the gap only if it really stays put while that edge moves to HSE06's.", "These further numbers aren't settled. States at a charge of −3 and −4 aren't counted, since the whole cell rearranged. If they are counted, then by r²SCAN's own states, at +2, +1, 0, −1, −2, −3 and −4, (−2/−3) lies 0.19 eV below the conduction-band bottom, and the uncounted state at a charge of −4 misses being stable by 0.07 eV.", "At a charge of −2 it has in effect become Cu on S's site beside a vacancy of Cu. No barrier to that change was calculated, so a plain vacancy may persist, with other levels. Only the nearest neighbours are listed, so longer bonds may be left out.", "The remaining notes are on the crystal's structure and ground state.", "The ground state's band edges weren't searched for again with spin–orbit coupling, so its gap with that may be too wide."]}, "run_times": {"this_property": ["Our DFT code, r²SCAN single point (28 atoms, 24 k-points): 42 s on 4 vCPUs (AMD EPYC).", "Our DFT code, HSE06 single point with band energies (28 atoms, 36 k-points, bands at 4 k-points): 11 min on 32 vCPUs (Intel Xeon).", "Our DFT code, r²SCAN single point with band energies (28 atoms, 54 k-points, bands at 4 k-points): 18 s on 16 vCPUs (Intel Xeon).", "Our DFT code, r²SCAN DFPT Γ-point phonons, permittivity and Born charges with their ground state (28 atoms, 54 k-points, further k-points of its own for the field's response): 6.0 min on 16 vCPUs (AMD EPYC).", "pydefect, finite-size charge corrections, 27 runs: 2 to 4 s each on 4 vCPUs, summing to 69 s.", "Its runs, timed or not, include those on the perfect crystal, and any on an element, but not those behind its hull of competing phases."]}}